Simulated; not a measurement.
{"title": "Te (adatom) + As (top layer) → Te (top layer) + As (adatom), on AlAs(110), with its path", "sort": "an adatom's exchange into the top layer", "process": "epitaxy on AlAs from the vapour, or its doping, pretreatment or contamination", "equation": "Te (adatom) + As (top layer) → Te (top layer) + As (adatom)", "surface": "AlAs(110): unreconstructed, and the face of cleavage rather than the usual one of growth. It is clean. Before the step it holds one adatom, in the lowest place that was found outside the top layer. The displaced atom ends wherever the lowest path that was found leaves it, which needn't be its own lowest place.", "series": [{"series": "an adatom's exchange into the top layer, as the dopant changes (its sublattice: anion sites; crystal: AlAs; face: (110); cover: none)", "what_changes": "the dopant", "here": "Te"}, {"series": "an adatom's exchange into the top layer, as the crystal changes (dopant: Te; its sublattice: anion sites; face: (110); cover: none)", "what_changes": "the crystal", "here": "AlAs"}], "method": {"slab": "The slab has 5 atomic layers, and was built at the bulk's r²SCAN+rVV10 lattice constants. Its lowest layer is held, as is the underside's ending of H. The top's reconstruction and cover were chosen, and weren't tested against others. For this record DFT relaxed all but the 24 held atoms of the slab's 73 (Al₃₀As₃₀H₁₂Te), in a periodic cell of 12.02 by 11.33 Å at 90° (1.36 nm²) that is 25 Å high.", "dft": "Plane-wave PAW DFT in our DFT code, with a cutoff of 510 eV (around which the plane waves fade out), a 2×2 mesh of k-points shifted from Γ by 0.5 and 0.5 of a step, Gaussian smearing of 0.02 eV and a dipole correction. Structures were converged on r²SCAN+rVV10's own forces, to 0.03 eV/Å unless a doubt says otherwise, by our optimiser, in which a learned potential only chooses the next point. Each energy is then a single point with a search for lower electronic states, magnetic ones included. The values in HSE06-D3(BJ), rev-vdW-DF2, RPBE and ωB97M-V are such single points on r²SCAN+rVV10's structures, and not those methods' own minima or saddles. RPBE has no dispersion term, so can put a state that dispersion binds, as it does a large adsorbed molecule, far too high.", "search": "Paths were searched with the potential PET-MAD (PET-MAD-S 1.6, learned from r²SCAN without spin), with D3(BJ) added. It relaxed 30 chains of images to 6 given ends, and found 28 paths, repeats included. DFT's path ran on past the finished exchange, to an end that was little or no lower, and that tail is left out. 3 of the lowest paths were then tried in DFT. The record gives one that runs downhill from the gas if there is one, and otherwise the lowest, preferring those without side reactions. Each saddle has a negative curvature in DFT, and was followed down on both sides. A lower path, or another reaction altogether, may exist.", "zero_point_terms": "They are harmonic, from the vibrations of 7 atoms at and around the reacting bonds, with all the others held. Each is for r²SCAN+rVV10's own states, and needn't suit a method whose value is between others. ", "warnings": "The optimiser's points go through the program's interface for dynamics, which can warn of a trajectory's energy whenever the search jumps to an unrelated structure. A real change of electronic state at a given structure shows against its single point, and is then listed as a doubt."}, "known_errors": ["This sort of step hasn't been checked against measurements. Where 17 of our saddles' energies from the gas were set against experiments, mostly for small molecules on silicon and metals, r²SCAN+rVV10 was off by 0.38 eV on average (70% of their mean size), and too low in 16. On the same structures the error was 0.30 eV (55%) in rev-vdW-DF2, 0.28 eV (51%) in RPBE.", "In 94 random steps of this kind, a second search with two to four times the tries found a path more than 0.1 eV lower, or one with no barrier, in 6, where barriers averaged 1.0 eV. Six slower ones hadn't ended, and neither search can find a mechanism that wasn't among its routes.", "On our structures, mostly of non-metals, VASP's single points repeated 133 of r²SCAN+rVV10's barriers to 0.008 eV on average (1% of their mean size), and 159 reaction energies to 0.012 eV (1%). A finer k-mesh moved such values by under 0.01 eV on average (under 1%), and by 0.17 eV at most.", "Energies are electronic ones, extrapolated to no smearing, with no zero-point, thermal or entropy terms and no spin–orbit coupling. They hold for this slab and coverage, and the slab's size wasn't varied for this case."], "reacting_bonds": {"site_and_mechanism": "the Te adatom takes a top As atom's place, and pushes it out onto the surface"}, "outcome": "Two saddles were found on the path.", "values": [{"quantity": "barrier", "definition": "The energy of saddle 1 less that of the surface before the step. It's the path's largest rise from a minimum to a later saddle.", "eV": {"r²SCAN+rVV10": 0.82, "HSE06-D3(BJ)": 0.79, "rev-vdW-DF2": 0.77, "RPBE": 0.8, "ωB97M-V": 0.7}, "agreement": "The slab's 4 methods with dispersion span 0.12 eV, or 15% of r²SCAN+rVV10's value.", "zero_point_term_to_add_eV": {"r²SCAN+rVV10": -0.01}}, {"quantity": "reverse barrier", "definition": "The energy of saddle 1 less that of the path's end. It's the largest such rise on the way back from the path's end.", "eV": {"r²SCAN+rVV10": 0.6, "HSE06-D3(BJ)": 0.62, "rev-vdW-DF2": 0.61, "RPBE": 0.65, "ωB97M-V": 0.5}, "agreement": "The slab's 4 methods with dispersion span 0.12 eV, or 20% of r²SCAN+rVV10's value.", "zero_point_term_to_add_eV": {"r²SCAN+rVV10": -0.01}}, {"quantity": "reaction energy", "definition": "The energy of the path's end less that of the surface before the step. It's negative where the step releases energy. The product is the minimum in which this path ends, and may not be the lowest.", "eV": {"r²SCAN+rVV10": 0.22, "HSE06-D3(BJ)": 0.18, "rev-vdW-DF2": 0.16, "RPBE": 0.15, "ωB97M-V": 0.21}, "agreement": "The slab's 4 methods with dispersion agree on the sign, and span 0.06 eV, or 27% of r²SCAN+rVV10's value. RPBE, without dispersion, has the same sign as r²SCAN+rVV10.", "zero_point_term_to_add_eV": {"r²SCAN+rVV10": 0.0}}, {"quantity": "reaction energy to the lowest product found", "definition": "The same equation's energy, to the lowest product of this equation alone that DFT met in its search for paths, relaxed again. This case's series take this value. In it As6 is bonded to Al9, As11 and Al8; Te73 is bonded to Al7, Al18 and Al9.", "eV": {"r²SCAN+rVV10": 0.03, "HSE06-D3(BJ)": 0.0, "rev-vdW-DF2": 0.03, "RPBE": 0.02, "ωB97M-V": 0.01}, "agreement": "The slab's 4 methods with dispersion span 0.03 eV."}], "rate_constants": {"about": "log₁₀ of rates in s⁻¹ over one saddle at one site, by harmonic transition-state theory. Each takes its method's energies, and r²SCAN+rVV10's quantum vibrations of the atoms that the zero-point terms cover, with those under 50 cm⁻¹ raised to that. The spread is that of the methods with dispersion. It isn't the whole error, since tunnelling, other paths, anharmonic motion and the other atoms' entropy are left out. None is given where a barrier is too low for the theory, or from a molecule that the method binds by under 3kT. They haven't been checked against measurements, and aren't rates of growth or etching.", "tables": [{"of": "From the surface before the step over saddle 1.", "rates": [{"celsius": 400, "log10_per_second": {"r²SCAN+rVV10": 6.5, "HSE06-D3(BJ)": 6.7, "rev-vdW-DF2": 6.9, "RPBE": 6.7, "ωB97M-V": 7.4}, "spread_in_decades": 0.9}, {"celsius": 550, "log10_per_second": {"r²SCAN+rVV10": 7.6, "HSE06-D3(BJ)": 7.8, "rev-vdW-DF2": 7.9, "RPBE": 7.8, "ωB97M-V": 8.3}, "spread_in_decades": 0.7}, {"celsius": 700, "log10_per_second": {"r²SCAN+rVV10": 8.4, "HSE06-D3(BJ)": 8.5, "rev-vdW-DF2": 8.7, "RPBE": 8.5, "ωB97M-V": 9.0}, "spread_in_decades": 0.6}]}, {"of": "Backwards from the path's end over saddle 1. ", "rates": [{"celsius": 400, "log10_per_second": {"r²SCAN+rVV10": 8.2, "HSE06-D3(BJ)": 8.1, "rev-vdW-DF2": 8.2, "RPBE": 7.9, "ωB97M-V": 9.0}, "spread_in_decades": 0.9}, {"celsius": 550, "log10_per_second": {"r²SCAN+rVV10": 9.0, "HSE06-D3(BJ)": 9.0, "rev-vdW-DF2": 9.0, "RPBE": 8.8, "ωB97M-V": 9.7}, "spread_in_decades": 0.7}, {"celsius": 700, "log10_per_second": {"r²SCAN+rVV10": 9.6, "HSE06-D3(BJ)": 9.5, "rev-vdW-DF2": 9.6, "RPBE": 9.4, "ωB97M-V": 10.2}, "spread_in_decades": 0.7}]}]}, "states": {"about": "All of these are r²SCAN+rVV10's, unless a key names another method. An atom's number is its place in the cell, and a bonded neighbour is any atom within about 1.3 times the sum of the covalent radii, which at a saddle can be a mere contact. Energies count from the surface before the step, with any arriving gas far away. An imaginary wavenumber is from DFT's curvature along a direction that the optimiser's model gave, so its size is a lower limit. A slab's gap and edges are those of the whole thin slab at its k-points, surface states and underside included, so they aren't the material's own. Those points omit Γ, so they can overstate even the slab's gap, and serve only to compare states. The dipole is the whole cell's, and is positive where its positive end is on top.", "in_order": [{"state": "the surface before the step", "is": "a minimum", "energy_eV": 0.0, "bonded_neighbours_Å": {"As6": "Al9 2.48, Al7 2.48, Al18 2.51, Te73 2.65", "Te73": "As6 2.65, Al3 2.97, Al1 2.98"}, "bader_charges_e": {"As6": -1.53, "Te73": -0.52}, "gap_eV": {"r²SCAN+rVV10": 1.68, "HSE06-D3(BJ)": 2.08}, "band_edges_from_the_vacuum_eV": {"r²SCAN+rVV10": {"highest_filled": -5.63, "lowest_empty": -3.95}, "HSE06-D3(BJ)": {"highest_filled": -5.85, "lowest_empty": -3.77}}, "dipole_e_Å": 0.04}, {"state": "the path's start", "is": "a minimum", "energy_eV": 0.0}, {"state": "saddle 1", "is": "a saddle", "energy_eV": 0.82, "imaginary_wavenumber_per_cm": 54, "bonded_neighbours_Å": {"As6": "Al7 2.42, Al9 2.43, Te73 2.64", "Te73": "As6 2.64, Al18 2.70"}, "bader_charges_e": {"As6": -1.3, "Te73": -0.64}, "gap_eV": {"r²SCAN+rVV10": 1.73, "HSE06-D3(BJ)": 2.08}, "dipole_e_Å": 0.0, "other_bonds_since_the_reactants": "Al18–Te73 formed, and As6–Al18 parted"}, {"state": "intermediate 1", "is": "a minimum", "energy_eV": 0.34, "other_bonds_since_the_reactants": "Al7–Te73, Al9–Te73 and Al18–Te73 formed, and Al1–Te73, Al3–Te73 and As6–Al18 parted"}, {"state": "saddle 2", "is": "a saddle", "energy_eV": 0.52, "imaginary_wavenumber_per_cm": 91, "bonded_neighbours_Å": {"As6": "Al7 2.50, Al9 2.50, Te73 2.98", "Te73": "Al18 2.67, Al9 2.77, Al7 2.77, As6 2.98"}, "bader_charges_e": {"As6": -1.02, "Te73": -1.13}, "gap_eV": {"r²SCAN+rVV10": 1.36, "HSE06-D3(BJ)": 1.81}, "dipole_e_Å": -0.03, "other_bonds_since_the_reactants": "Al7–Te73, Al9–Te73 and Al18–Te73 formed, and Al1–Te73, Al3–Te73 and As6–Al18 parted"}, {"state": "the path's end", "is": "a minimum", "energy_eV": 0.22, "bonded_neighbours_Å": {"As6": "As12 2.54, Al9 2.63, Al7 2.63", "Te73": "Al18 2.61, Al7 2.68, Al9 2.68"}, "bader_charges_e": {"As6": -0.94, "Te73": -1.37}, "gap_eV": {"r²SCAN+rVV10": 1.49, "HSE06-D3(BJ)": 1.88}, "dipole_e_Å": -0.01, "other_bonds_since_the_reactants": "As6–As12, Al7–Te73, Al9–Te73 and Al18–Te73 formed, and Al1–Te73, Al3–Te73, As6–Al18 and As6–Te73 parted"}]}, "structures": {"about": "Positions in Å of the reacting groups and the atoms that hold them, with the vacuum along +z. The slab is periodic in its plane, so two bonded atoms may be printed a cell apart. The minima and saddles are r²SCAN+rVV10's.", "the path's start": "Al1 11.81 -0.17 15.11; Al3 8.22 -0.17 15.11; As6 10.02 4.00 15.26; Al7 12.18 5.14 14.86; Al9 7.85 5.14 14.86; As12 10.02 9.58 15.52; Al18 10.02 2.72 13.10; Te73 10.02 1.70 16.58", "saddle 1": "Al1 12.03 -0.33 14.92; Al3 8.00 -0.33 14.92; As6 10.02 4.83 16.07; Al7 12.10 5.32 14.92; Al9 7.94 5.32 14.92; As12 10.01 9.79 15.52; Al18 10.02 2.47 13.47; Te73 10.02 2.20 16.16", "saddle 2": "Al1 12.03 -0.59 14.88; Al3 8.00 -0.59 14.88; As6 10.02 6.56 16.46; Al7 11.91 5.61 15.14; Al9 8.12 5.61 15.14; As12 10.02 9.51 15.49; Al18 10.02 2.68 13.26; Te73 10.02 3.67 15.74", "the path's end": "Al1 12.12 -0.62 14.87; Al3 7.91 -0.62 14.87; As6 10.02 7.26 16.53; Al7 11.79 5.80 15.25; Al9 8.24 5.80 15.25; As12 10.02 9.50 15.34; Al18 10.02 2.62 13.27; Te73 10.02 3.82 15.59"}, "run_times": ["relaxations with the learned potential PET-MAD and D3(BJ), 6 runs (73 atoms): 17 to 74 s each on 8 vCPUs (AMD EPYC).", "r²SCAN+rVV10 relaxation in our DFT code, with the learned potential PET-MAD choosing the steps, 8 runs (73 atoms): 58 to 112 s each on 16 vCPUs (AMD EPYC, Intel Xeon).", "r²SCAN+rVV10 single point in our DFT code, with a search for lower electronic states, 18 runs (73 atoms): 83 to 346 s each on 16 vCPUs (AMD EPYC, Intel Xeon).", "search for the step's paths with the learned potential PET-MAD and D3(BJ), 2 runs (73 atoms): 876 to 3,546 s each on 16 vCPUs (AMD EPYC, Intel Xeon).", "r²SCAN+rVV10 search for saddles and their ends in our DFT code, with the learned potential PET-MAD choosing the steps, 2 runs (73 atoms): 490 to 5,560 s each on 16 vCPUs (AMD EPYC).", "rev-vdW-DF2 single point in our DFT code, with a search for lower electronic states, 4 runs (73 atoms): 62 to 89 s each on 16 vCPUs (AMD EPYC, Intel Xeon).", "RPBE single point in our DFT code, with a search for lower electronic states, 4 runs (73 atoms): 46 to 133 s each on 16 vCPUs (AMD EPYC, Intel Xeon).", "HSE06-D3(BJ) single point in our DFT code, with a search for lower electronic states (73 atoms): 652 s on 16 vCPUs (AMD EPYC).", "ωB97M-V single point in our DFT code, with a search for lower electronic states, 4 runs (73 atoms): 48 to 50 s each on one H100.", "rev-vdW-DF2 single points on 3 structures in our DFT code, with a search for lower electronic states, 2 runs (73 atoms): 241 to 265 s each on 16 vCPUs (Intel Xeon).", "RPBE single points on 3 structures in our DFT code, with a search for lower electronic states, 2 runs (73 atoms): 129 to 213 s each on 16 vCPUs (AMD EPYC, Intel Xeon).", "HSE06-D3(BJ) single points on 3 structures in our DFT code, with a search for lower electronic states, 2 runs (73 atoms): 62 to 83 s each on one H100.", "ωB97M-V single points on 3 structures in our DFT code, with a search for lower electronic states, 2 runs (73 atoms): 141 to 175 s each on one H100.", "r²SCAN+rVV10 force constants by finite differences in our DFT code, 8 runs (73 atoms): 329 to 1,885 s each on 16 vCPUs (AMD EPYC, Intel Xeon).", "HSE06-D3(BJ) single point in our DFT code, with a search for lower electronic states, 3 runs (73 atoms): 21 to 30 s each on one H100."]}